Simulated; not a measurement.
{"formula": "RbNa3Ca4Br12", "space_group": "Im-3", "property": "spin–orbit splittings at the band edges", "method": {"name": "r²SCAN with spin–orbit coupling", "program": "dft", "known_error": "In our tests on 11 semiconductors with no atom heavier than tellurium, r²SCAN's split-off energies were typically 5% under the measured ones (in Carrier and Wei, arXiv:cond-mat/0403409), while its gaps are usually too narrow, and its spin splittings have had only one test against measurement (Sakano et al., arXiv:1205.3005)."}, "notes": ["The bands, and so the gap, were made self-consistent with spin–orbit coupling, with no atom moved.", "The crystal has an inversion, which with time reversal keeps every level twofold, so no band's spins are split.", "The remaining notes are on the crystal's structure and ground state.", "The gap of a halide in r²SCAN+rVV10 is typically 25 to 35% too narrow, by our tests."], "structure": {"cell": {"a": 10.807}, "sites": [["Rb", "2a", 0, 0, 0], ["Na", "6b", 0, 0.5, 0.5], ["Ca", "8c", 0.25, 0.25, 0.25], ["Br", "24g", 0, 0.1819, 0.3043]], "relaxed_in": "r²SCAN+rVV10", "starting_structure": "a calculated one from the Alexandria database"}, "values": {"r²SCAN_gap_without_the_coupling_eV": 5.21, "r²SCAN_gap_with_the_coupling_eV": 5.08, "valence_top_at": "Γ", "conduction_bottom_at": "Γ", "valence_spin_splitting_meV": 0, "valence_spin_splitting_coefficient_α_eV_Å": 0, "conduction_spin_splitting_meV": 0, "conduction_spin_splitting_coefficient_α_eV_Å": 0}, "ground_state": {"method": "r²SCAN+rVV10", "program": "dft", "energy_above_hull_meV_per_atom": 27, "magnetic_order": "none"}, "notes_on_the_results": {"notes": ["Without the coupling, the valence edge at H is a threefold level. With it, the second pair of levels there lies 71 meV lower than the first, and the third 71 meV lower. The closest fit to one threefold level has a split-off energy of 71 meV, with the reverse of the coupling's sign in p orbitals. That doesn't count as a value, since without the coupling another level lies only 247 meV beyond it, and may be among those pairs.", "Without the coupling, the conduction edge isn't a threefold level that lies clear of the other bands, so it gets no split-off energy."]}, "run_times": {"this_property": ["r²SCAN single point, 2 runs (20 atoms): 5 s (3×3×3 k-mesh) and 7 s (4×4×4 k-mesh) on 4 vCPUs (AMD EPYC).", "r²SCAN single point with band energies (20 atoms, 3×3×3 k-mesh, bands at 25 k-points): 13 s on 16 vCPUs (Intel Xeon).", "r²SCAN single point with band energies (20 atoms, 3×3×3 k-mesh, bands at 14 k-points): 10 s on 4 vCPUs (AMD EPYC).", "r²SCAN+SOC single point with band energies (20 atoms, 3×3×3 k-mesh, with a search for the band edges over many further k-points): 13 s on 16 vCPUs (Intel Xeon).", "Together these used 8.4 vCPU-minutes."]}}